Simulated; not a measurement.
{"film": "amorphous InGaZnO₄ of low density (4.75 g/cm³)", "defect": "an oxygen vacancy", "method": "Plane-wave PAW DFT in VASP 6.6.1, with the potentials In_d, Ga_d_GW, Zn, O and H, at 450 eV, in a periodic amorphous cell of about 72 metal atoms, made self-consistent at the one k-point (¼, ¼, ¼). Each run begins with a rough one in PBEsol, which in a charged cell gives a BRMIX warning, as it starts from neutral atoms. Every run is a single point at a structure that r²SCAN relaxed in our DFT code, in a cell that a learned potential had quenched. A defect's structure is a minimum from a search about one site. It needn't be the lowest there, nor its charge the stable one. The cell has one defect for about 100 O, and a uniform background cancels any charge. Its O are matched to the perfect film's by the least movement, which also names any vacant site, and a distance from the defect is from the nearest of that site and its H. The O K edge is the absorption of X-rays by one O's 1s electron, in the dipole approximation, as the mean of three polarisations. The cell is made self-consistent, without spin, with a whole 1s electron or half of one taken from that O and from the cell, in the meta-GGA r²SCAN or LAK. With that density held, the empty levels are found at four special k-points. A line's energy is its level, plus the cost in total energy of the whole hole in the same functional, plus one constant for each method, which puts crystalline ZnO's highest peak at 537.6 eV, the median of seven published spectra, which span 1.1 eV. Lines are Gaussians, 1 eV wide at half height, and there are no vibrations or excitations of a second electron. Everything is for 528 to 548 eV. The edge is where the cross-section first reaches 0.25 Mb, the mean energy is weighted by it, and a peak is a maximum that stands out by 3% of the highest. An initial-state shift is the depth of r²SCAN's 1s level with no hole, less the mean in the perfect cell. For that, the levels of the half of the atoms that lie furthest from the defect are aligned with the perfect cell's. The O is the hydroxyl's, or at a vacancy the one within 4 Å whose level the vacancy changes most, up or down. It's compared with the O at the same site of the perfect film. A film's spectrum would be the mean over all its O. In, Ga and Zn count as bonded to O within 2.65, 2.35 and 2.5 Å, and to H within 2.45, 2.2 and 2.25, and H to O within 1.3.", "film's_making": "The film is modelled by 8 cubic, periodic and stoichiometric cells of 168 atoms, with no surface and no hydrogen of their own. A learned potential cooled each from a melt, at 10 K/ps from 1,900 to 700 K, in a swollen box that it then released, which left it less dense, with wider voids. r²SCAN relaxed the cells to zero pressure, though a cube keeps a shear stress of about 1 GPa, and aged them: it put a vacancy (neutral, and +2) or a proton at each O, or a hydride beside each metal atom, relaxed, undid that and relaxed again, and kept any form that was over 0.04 eV lower with no O–O or metal–metal bond. A wider search can still find lower ones. A sputtered or ALD film isn't made so, and its structure may differ.", "known_errors": "At three sites in r²SCAN with a whole hole, a 3×3×3 mesh in place of the four k-points changed the cross-section by 1% on average, and moved the edge and peaks by at most 0.1 eV, though a faint peak can come or go. No larger cell was tried, and no second code has repeated a spectrum.", "lab_check": "Six measured peaks of crystalline β-Ga₂O₃, In₂O₃ and Mg(OH)₂ were compared with our nearest ones. On the scale that we had fixed beforehand, from the highest peaks of ZnO and MgO, r²SCAN's with a whole hole were 1.0 eV off on average, or 30% of the peaks' spacing, which misses our bar of 15%. That matched different peaks of MgO, so after seeing the spectra we set the scale here on ZnO alone. On it the miss is 0.5 eV (15%) with a whole hole in either functional, which is no fresh test. Half a hole does as well on the oxides, but gives no separate first peak in the hydroxide. The heights weren't checked, and we found no measured spectrum of a film like these or of a defect.", "series": "O K edges: oxygen vacancies in amorphous InGaZnO₄ of low density (4.75 g/cm³)", "cell": {"name": "cell 4, site 78", "atoms_with_no_defect": "In24 Ga24 Zn24 O96", "side_Å": 13.71, "film's_density_g/cm³": 4.75}, "charge": "0", "metals_about_the_vacant_site_in_the_perfect_film": "InGaZn", "atoms_within_4_Å_of_the_defect_or_described_below,_by_their_numbers_in_this_cell,_xyz_in_Å": "the vacant site: 0.00 0.00 0.00; Ga 33: 0.78 -0.97 -0.77; In 6: -1.74 -0.67 0.36; Zn 59: 1.54 1.02 1.27; O 77: 2.26 0.10 -0.18; O 135: 0.15 2.15 1.81; O 143: 1.01 -2.63 0.06; O 121: -2.18 -1.11 -1.75; O 80: 1.16 -1.12 -2.58; O 116: -2.50 1.04 1.38; O 85: -1.17 -1.93 2.20; Ga 38: -1.54 2.66 1.29; Ga 36: 2.76 1.37 -1.40; O 139: 1.81 2.84 -0.85; Ga 29: 0.00 -3.13 1.50; O 156: -1.27 3.54 -0.30; O 72: -3.35 -2.05 0.61", "about_this_form": ["In r²SCAN this form's highest filled level lies 0.3 to 0.7 eV under the conduction edge. "], "O": "atom 77", "is": "the most changed O within 4 Å", "neighbours_(and_how_many_O_each_metal_has)": "Ga at 1.83 Å (4 O), Zn at 1.86 Å (3 O), Ga at 1.92 Å (3 O)", "from_the_defect_Å": 2.27, "in_the_perfect_film": "Ga at 1.81 Å (4 O), Ga at 1.89 Å (4 O), Zn at 2.04 Å (4 O)", "moved_from_there_Å": 0.39, "initial-state_shift_in_r²SCAN_eV": 0.31, "of_which_the_change_from_the_perfect_film_eV": 0.66, "absorption_in_the_perfect_film": {"cross-section_in_Mb_at_every_0.5_eV_from_528_eV": {"r²SCAN, whole hole": "0.00 0.00 0.00 0.00 0.00 0.02 0.07 0.16 0.25 0.33 0.48 0.73 1.14 1.36 1.16 0.88 0.82 0.82 0.75 0.64 0.60 0.59 0.62 0.59 0.53 0.51 0.49 0.45 0.43 0.42 0.42 0.42 0.39 0.36 0.32 0.30 0.33 0.38 0.40 0.39 0.38", "r²SCAN, half a hole": "0.00 0.00 0.00 0.00 0.01 0.04 0.07 0.13 0.19 0.28 0.37 0.55 0.88 1.18 1.16 0.99 0.99 1.10 1.05 0.89 0.84 0.82 0.80 0.71 0.69 0.70 0.65 0.59 0.54 0.52 0.53 0.52 0.50 0.45 0.38 0.38 0.42 0.44 0.43 0.41 0.42", "LAK, whole hole": "0.00 0.00 0.00 0.00 0.01 0.03 0.09 0.17 0.24 0.36 0.54 0.84 1.15 1.17 0.99 0.85 0.84 0.83 0.73 0.61 0.57 0.57 0.59 0.53 0.50 0.51 0.47 0.44 0.42 0.40 0.40 0.40 0.38 0.35 0.31 0.31 0.35 0.38 0.38 0.37 0.37"}, "peaks_in_eV_(and_Mb)": {"r²SCAN, whole hole": "534.5 (1.36)", "r²SCAN, half a hole": "534.7 (1.21), 536.6 (1.11)", "LAK, whole hole": "534.2 (1.20)"}, "edge_eV": {"r²SCAN, whole hole": 532.03, "r²SCAN, half a hole": 532.35, "LAK, whole hole": 532.05}, "mean_energy_eV": {"r²SCAN, whole hole": 538.53, "r²SCAN, half a hole": 538.96, "LAK, whole hole": 538.49}}, "absorption_with_the_defect": {"cross-section_in_Mb_at_every_0.5_eV_from_528_eV": {"r²SCAN, whole hole": "0.00 0.00 0.00 0.00 0.00 0.00 0.03 0.10 0.21 0.42 0.70 0.86 0.99 1.05 0.88 0.72 0.63 0.62 0.71 0.88 0.95 0.85 0.72 0.64 0.55 0.47 0.43 0.37 0.34 0.35 0.33 0.31 0.33 0.33 0.35 0.38 0.38 0.39 0.42 0.48 0.52", "r²SCAN, half a hole": "0.00 0.00 0.00 0.00 0.01 0.03 0.06 0.11 0.21 0.41 0.65 0.77 0.85 1.00 1.02 0.88 0.74 0.69 0.76 0.93 1.11 1.16 1.05 0.86 0.72 0.65 0.55 0.47 0.46 0.43 0.39 0.38 0.37 0.39 0.42 0.42 0.42 0.44 0.50 0.55 0.54", "LAK, whole hole": "0.00 0.00 0.00 0.00 0.00 0.01 0.05 0.13 0.28 0.52 0.71 0.78 0.94 0.94 0.81 0.70 0.63 0.64 0.74 0.90 0.93 0.78 0.64 0.57 0.50 0.45 0.41 0.36 0.35 0.33 0.30 0.30 0.31 0.32 0.35 0.36 0.36 0.38 0.43 0.50 0.50"}, "peaks_in_eV_(and_Mb)": {"r²SCAN, whole hole": "534.4 (1.06), 537.9 (0.95)", "r²SCAN, half a hole": "534.8 (1.04), 538.4 (1.16)", "LAK, whole hole": "534.2 (0.97), 537.8 (0.94)"}, "edge_eV": {"r²SCAN, whole hole": 532.12, "r²SCAN, half a hole": 532.12, "LAK, whole hole": 531.93}, "mean_energy_eV": {"r²SCAN, whole hole": 538.7, "r²SCAN, half a hole": 538.96, "LAK, whole hole": 538.65}}, "change_from_the_perfect_film_eV": {"edge": {"r²SCAN, whole hole": 0.09, "r²SCAN, half a hole": -0.23, "LAK, whole hole": -0.12}, "mean energy": {"r²SCAN, whole hole": 0.17, "r²SCAN, half a hole": 0.0, "LAK, whole hole": 0.15}}, "run_times": ["r²SCAN ground state, with core levels and field gradients, in VASP, 2 runs (167 to 168 atoms): 566 to 647 s each on 16 vCPUs (AMD EPYC, Intel Xeon).", "r²SCAN single point with a core hole, and its absorption at that density, in VASP, 2 runs (167 to 168 atoms): 2,566 to 3,070 s each on 16 vCPUs (AMD EPYC, Intel Xeon).", "r²SCAN single point with half a core hole, and its absorption at that density, in VASP, 2 runs (167 to 168 atoms): 1,989 to 3,741 s each on 16 vCPUs (AMD EPYC, Intel Xeon).", "LAK single point with a core hole, and its absorption at that density, in VASP, 2 runs (167 to 168 atoms): 2,790 to 4,199 s each on 16 vCPUs (AMD EPYC, Intel Xeon).", "LAK ground state, with core levels and field gradients, in VASP, 2 runs (167 to 168 atoms): 795 to 1,324 s each on 16 vCPUs (AMD EPYC)."]}